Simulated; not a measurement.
{"formula": "Ni5V(PO4)6", "space_group": "R3", "property": "magnetic ground state among collinear orders", "method": {"name": "r²SCAN+U (U = 2.4 eV on Ni and 1 eV on V)", "program": "dft", "known_error": "On oxides and halides with a U in our tests, it told rightly whether a magnet has a net moment or is an antiferromagnet in 158 of 184, missed measured ordered moments by 0.3 μB on average, and gave an order to 10 of 11 that really have none. Its competing phases and elements may have used any of our builds. Put on one zero, their energies agreed within 0.13 meV per atom in nine of ten, but about one magnetic run in fifty ended in another state."}, "notes": ["The moments are spins alone, and a site's is that within a sphere whose radius is about 0.4 of its atom's shortest bond.", "A label such as Ni1 counts that element's sites, in the structure's order.", "In our tests on oxides of divalent Mn or Ni, the gap in r²SCAN with a U was mostly too narrow, by up to 1.8 eV."], "caution": "Some of these results are doubtful; see the notes after them.", "values": {"magnetic_order": "antiferromagnetic", "kind_of_order_is_decided_in_this_method": true, "net_moment_μB_per_formula_unit": 0.0, "site_moments_μB": {"Ni1": [1.48, -1.48], "Ni2": [1.75, -1.75], "Ni3": [1.83, -1.83], "Ni4": [1.78, -1.78], "Ni5": [1.76, -1.76], "O1": [0.15, -0.15], "O3": [0.14, -0.14], "O4": [0.27, -0.27], "O6": [0.07, -0.07], "O8": [0.03, -0.03]}, "list_of_orders": [{"order": "the ground state's order (spins opposed in none of the Ni1–Ni2 pairs at 2.79 Å, all of the Ni4–Ni5 pairs at 2.82 Å and none of the Ni2–Ni3 pairs at 2.83 Å)", "energy_meV_per_magnetic_atom": -45}, {"order": "spins opposed in none of the Ni1–Ni2 pairs at 2.79 Å, none of the Ni4–Ni5 pairs at 2.82 Å and all of the Ni2–Ni3 pairs at 2.83 Å", "energy_meV_per_magnetic_atom": -39}, {"order": "spins opposed in none of the Ni1–Ni2 pairs at 2.79 Å, all of the Ni4–Ni5 pairs at 2.82 Å and all of the Ni2–Ni3 pairs at 2.83 Å", "energy_meV_per_magnetic_atom": -38}, {"order": "spins opposed in all of the Ni1–Ni2 pairs at 2.79 Å, none of the Ni4–Ni5 pairs at 2.82 Å and all of the Ni2–Ni3 pairs at 2.83 Å", "energy_meV_per_magnetic_atom": -36}, {"order": "parallel spins", "energy_meV_per_magnetic_atom": 0}]}, "structure": {"cell": {"a": 8.494, "c": 20.244}, "sites": [["Ni", "3a", 0, 0, 0], ["Ni", "3a", 0, 0, 0.1393], ["Ni", "3a", 0, 0, 0.2792], ["Ni", "3a", 0, 0, 0.5037], ["Ni", "3a", 0, 0, 0.6428], ["V", "3a", 0, 0, 0.7868], ["P", "9b", 0.0002, 0.7016, 0.3933], ["P", "9b", 0.0033, 0.2971, 0.893], ["O", "9b", 0.01, 0.8097, 0.4531], ["O", "9b", 0.0427, 0.1994, 0.5724], ["O", "9b", 0.0543, 0.2192, 0.9514], ["O", "9b", 0.1365, 0.6723, 0.997], ["O", "9b", 0.1582, 0.4805, 0.4981], ["O", "9b", 0.156, 0.4875, 0.8764], ["O", "9b", 0.1595, 0.668, 0.7343], ["O", "9b", 0.1762, 0.157, 0.7196]], "relaxed_in": "r²SCAN+U (U = 2.4 eV on Ni and 1 eV on V)", "starting_structure": "a calculated one from the Alexandria database"}, "ground_state": {"method": "r²SCAN+U", "program": "dft", "energy_above_hull_meV_per_atom": 120}, "notes_on_the_results": {"notes": ["By their coarse meshes of k-points, the list's energies can be several meV off.", "Spins are opposed in all of the Ni4–Ni5 pairs at 2.81 Å and in none of the Ni1–Ni2 pairs at 2.82 Å.", "This is the lowest state found from 43 collinear starts. The list's distances and energies, per Ni, are from rougher runs with fewer k-points, on the structure relaxed from parallel spins. With the two compared states relaxed and with the full k-points, this state lies 57 meV per Ni below parallel spins. The list leaves out further states, from −36 up.", "The electrons with a U may settle in several states, and this is the lowest that a search found in this cell."]}}